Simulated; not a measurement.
{"material": "amorphous Al₇₆Y₂₄ oxide", "family": "amorphous high-κ oxides", "design": {"base": "Al", "second": "Y", "second_percent": 24, "third": null, "third_percent": 0, "fourth": null, "fourth_percent": 0, "nitrogen": 0}, "nominal_atomic_percent": {"Al": 30.4, "O": 60.0, "Y": 9.6}, "method": "One cell of this glass, which learned potentials quenched from the melt and DFT then relaxed. One cell's values scatter about the glass's. Springs kept the hot anions from pairing. So fast a quench leaves more disorder than a real glass has, and the composition may really crystallise or unmix. VASP then calculated the cells in r²SCAN+rVV10 at one k-point, without spin. A cell counts as relaxed if no force is over 0.15 eV/Å. A learned potential proposes how the ions follow a strain or a field, and directions in which it slides are pinned. That can leave one cell's modulus a fifth too high. The moduli are Voigt's averages, an upper bound. Neighbours are counted within 1.32 times the cation's usual distance to its three nearest anions, and their means are over the cations. The mean bond length averages each kind of bond's median. The formation energy is from the elements' crystals and molecules, whose runs had their own cutoff and k-meshes, with no correction. The electrons' responses are plain r²SCAN's. The spectrum is of independent electrons on a finer mesh, with the empty bands raised by HSE06's shift. Tauc's line is fitted where α is 30,000 to 200,000 per cm, and no gap is given where it ends well below the cells' lowest transitions. The index is at 633 nm, from ε∞ in a finite field, with that spectrum's dispersion.", "check_against_measurements": {"summary": "Against measurements on dense films and bulk glasses of oxides and oxynitrides, this method's mean error, and its root-mean-square error in a change, were: density 1% low and 5% (45 cases); Young's modulus 18% low and 21% (29 cases); index 1% high and 3% (34 cases); dielectric constant κ 3% low and 37% (76 cases); Tauc gap 13% low and 23% (31 cases, and 1 with no value). Over amorphous materials of all sorts, they were 1% high and 2% for 50 bond lengths, and 1% high and 13% for 53 coordination numbers. No formation energy or thermal conductivity was compared.", "properties": {"density": {"bar": "met", "least_change_taken_as_resolved": "12%"}, "Young's modulus": {"bar": "missed, with an error in a change of 21% (23% among films), against a bar of 11% and 64% for predicting no change", "least_change_taken_as_resolved": "26%"}, "refractive index": {"bar": "missed, with an error in a change of 4.1% among films, against a bar of 3.5% and 19% for predicting no change", "least_change_taken_as_resolved": "7%"}, "dielectric constant κ": {"bar": "missed, with an error in a change of 37% (45% among films), against a bar of 15% and 90% for predicting no change", "least_change_taken_as_resolved": "57%"}, "Tauc gap": {"bar": "missed, with an error in a change of 23%, against a bar of 9% and 39% for predicting no change", "least_change_taken_as_resolved": "26%"}, "mean bond length": {"bar": "missed, with an error in a change of 2.7% among films, against a bar of 2% and 22% for predicting no change", "least_change_taken_as_resolved": "4%"}, "mean coordination number": {"bar": "missed, with an error in a change of 13% (15% among films), against a bar of 10% and 69% for predicting no change", "least_change_taken_as_resolved": "17%"}}}, "atoms_in_the_cell": {"Al": 31, "O": 60, "Y": 9}, "density_g_per_cm3": 3.801, "youngs_modulus_gpa": 146.58, "mean_coordination": 5.025, "mean_bond_length_angstrom": 1.959, "formation_energy_ev_per_atom": -3.37, "static_dielectric_constant": 12.141, "refractive_index": 1.77, "tauc_gap_ev": 5.85, "bulk_modulus_gpa": 123.168, "shear_modulus_gpa": 56.305, "electronic_dielectric_constant": 3.076, "hse06_gap_between_levels_at_gamma_ev": 5.35, "failures": [], "structure_from_the_learned_potential": {"cubic_cell_side_angstrom": 10.436, "positions_angstrom": {"Al": [[3.876, 10.107, 5.152], [8.583, 3.288, 2.775], [0.155, 5.945, 6.876], [6.331, 4.68, 6.952], [9.942, 0.461, 1.944], [5.267, 4.844, 9.517], [8.378, 7.313, 5.481], [1.004, 7.477, 4.342], [8.456, 4.783, 8.612], [1.257, 0.343, 4.917], [2.908, 5.809, 2.729], [1.098, 4.002, 9.275], [3.141, 2.449, 3.311], [4.737, 4.961, 4.858], [1.099, 3.659, 2.014], [9.248, 2.857, 10.41], [0.411, 9.822, 9.771], [3.403, 4.757, 7.507], [4.296, 7.533, 7.221], [8.096, 10.249, 10.378], [6.583, 1.951, 5.119], [1.665, 4.502, 5.21], [2.306, 6.871, 9.204], [7.945, 8.243, 2.335], [6.128, 1.984, 9.75], [8.621, 4.277, 5.523], [5.071, 7.783, 3.335], [7.413, 5.411, 1.062], [9.082, 8.222, 8.34], [5.305, 3.704, 1.959], [1.795, 9.496, 7.553]], "O": [[5.892, 3.679, 5.433], [3.966, 10.114, 0.969], [0.002, 0.929, 6.043], [2.506, 3.289, 8.506], [7.983, 3.775, 7.097], [7.733, 2.576, 9.395], [4.417, 9.386, 3.635], [8.334, 6.745, 1.623], [4.11, 4.507, 3.104], [3.702, 7.301, 2.307], [4.679, 5.869, 6.583], [4.9, 2.213, 2.851], [6.198, 8.393, 2.046], [5.144, 3.248, 0.18], [3.754, 5.799, 9.053], [7.672, 5.748, 5.643], [9.267, 6.363, 7.981], [9.979, 8.265, 10.034], [0.005, 0.267, 3.578], [5.171, 8.163, 8.609], [0.929, 10.43, 0.995], [9.049, 1.998, 1.622], [2.474, 2.45, 1.698], [6.638, 0.675, 0.382], [1.01, 5.743, 9.432], [8.239, 2.959, 4.458], [1.828, 5.461, 6.937], [2.459, 7.926, 0.117], [8.672, 4.718, 10.435], [7.058, 4.03, 2.155], [7.135, 0.746, 3.886], [1.791, 9.004, 4.701], [6.749, 5.397, 8.591], [7.511, 1.054, 6.491], [2.571, 7.889, 7.716], [2.109, 6.048, 4.326], [9.517, 0.72, 9.712], [4.994, 3.798, 7.97], [7.71, 9.186, 9.078], [5.003, 1.092, 8.7], [1.665, 3.397, 3.806], [3.307, 3.87, 5.767], [0.082, 9.206, 7.837], [5.058, 1.001, 5.633], [9.974, 3.614, 8.549], [5.723, 5.733, 0.609], [9.917, 4.365, 2.486], [0.688, 7.692, 2.639], [1.89, 0.077, 8.998], [8.091, 8.579, 6.666], [5.47, 6.406, 4.196], [10.339, 4.514, 5.762], [4.703, 8.835, 6.142], [0.577, 3.137, 0.293], [2.586, 0.178, 6.425], [8.225, 8.29, 4.035], [10.211, 7.138, 5.568], [8.608, 9.721, 1.587], [2.751, 0.885, 4.066], [1.85, 5.199, 1.542]], "Y": [[5.727, 0.259, 2.336], [0.032, 6.46, 0.951], [3.814, 2.016, 7.079], [8.721, 10.271, 4.996], [4.701, 7.95, 0.244], [9.208, 1.772, 7.624], [6.209, 9.8, 7.497], [2.961, 1.318, 10.4], [2.331, 9.201, 2.275]]}}, "structure_relaxed_by_dft": {"cubic_cell_side_angstrom": 10.429, "positions_angstrom": {"Al": [[3.886, 10.107, 5.144], [8.575, 3.278, 2.781], [0.156, 5.939, 6.882], [6.33, 4.676, 6.949], [9.939, 0.467, 1.933], [5.26, 4.838, 9.516], [8.372, 7.311, 5.478], [0.993, 7.47, 4.338], [8.449, 4.774, 8.612], [1.265, 0.345, 4.899], [2.907, 5.812, 2.722], [1.095, 4.0, 9.279], [3.146, 2.453, 3.308], [4.741, 4.954, 4.849], [1.096, 3.654, 2.016], [9.233, 2.844, 10.402], [0.412, 9.813, 9.754], [3.403, 4.741, 7.501], [4.293, 7.524, 7.201], [8.085, 10.246, 10.372], [6.581, 1.95, 5.125], [1.66, 4.498, 5.204], [2.309, 6.864, 9.196], [7.947, 8.246, 2.331], [6.119, 1.984, 9.74], [8.614, 4.27, 5.519], [5.071, 7.782, 3.325], [7.41, 5.403, 1.069], [9.063, 8.212, 8.344], [5.301, 3.718, 1.958], [1.789, 9.484, 7.536]], "O": [[5.896, 3.678, 5.428], [3.961, 10.114, 0.968], [0.026, 0.924, 6.043], [2.498, 3.276, 8.508], [7.978, 3.77, 7.093], [7.725, 2.57, 9.384], [4.411, 9.383, 3.628], [8.328, 6.745, 1.617], [4.108, 4.515, 3.102], [3.702, 7.302, 2.298], [4.676, 5.856, 6.58], [4.904, 2.226, 2.859], [6.201, 8.401, 2.044], [5.137, 3.243, 0.181], [3.742, 5.775, 9.049], [7.669, 5.744, 5.646], [9.256, 6.358, 7.984], [9.962, 8.263, 10.035], [0.013, 0.287, 3.566], [5.165, 8.145, 8.594], [0.932, 0.0, 0.982], [9.031, 1.995, 1.622], [2.487, 2.462, 1.691], [6.625, 0.676, 0.379], [1.009, 5.74, 9.417], [8.237, 2.941, 4.464], [1.829, 5.444, 6.928], [2.455, 7.927, 0.11], [8.659, 4.703, 0.002], [7.055, 4.026, 2.164], [7.123, 0.736, 3.895], [1.774, 9.002, 4.683], [6.741, 5.385, 8.59], [7.516, 1.054, 6.496], [2.571, 7.877, 7.706], [2.099, 6.045, 4.315], [9.509, 0.724, 9.71], [4.99, 3.788, 7.967], [7.692, 9.176, 9.081], [4.987, 1.087, 8.699], [1.666, 3.397, 3.8], [3.307, 3.861, 5.759], [0.082, 9.187, 7.842], [5.062, 1.0, 5.646], [9.965, 3.618, 8.55], [5.715, 5.718, 0.62], [9.907, 4.354, 2.491], [0.674, 7.687, 2.635], [1.891, 0.079, 8.977], [8.084, 8.574, 6.667], [5.46, 6.41, 4.2], [10.331, 4.512, 5.758], [4.706, 8.825, 6.127], [0.566, 3.135, 0.299], [2.596, 0.16, 6.415], [8.235, 8.289, 4.032], [10.201, 7.128, 5.57], [8.607, 9.722, 1.584], [2.762, 0.894, 4.065], [1.846, 5.197, 1.539]], "Y": [[5.719, 0.266, 2.336], [0.027, 6.46, 0.943], [3.792, 1.999, 7.088], [8.727, 10.272, 4.993], [4.698, 7.977, 0.242], [9.217, 1.77, 7.619], [6.203, 9.792, 7.485], [2.96, 1.33, 10.379], [2.323, 9.196, 2.264]]}}, "run_times": ["melt and quench on the learned potential PET-MAD-S 1.6 (with VASP's single points, to correct its pressure), 4 runs (100 atoms): 3,113 to 6,438 s each on 4 vCPUs (AMD EPYC, Intel Xeon).", "r²SCAN+rVV10 relaxation in VASP, 6 runs (100 atoms): 232 to 473 s each on 16 vCPUs (AMD EPYC, Intel Xeon).", "r²SCAN response to a field in VASP, 4 runs (100 atoms): 697 to 1,912 s each on 16 vCPUs (AMD EPYC, Intel Xeon).", "r²SCAN+rVV10 force constants in VASP, 4 runs (100 atoms): 442 to 600 s each on 16 vCPUs (AMD EPYC, Intel Xeon).", "r²SCAN+rVV10 elastic constants in VASP, 6 runs (100 atoms): 632 to 1,257 s each on 16 vCPUs (AMD EPYC, Intel Xeon).", "HSE06 levels in VASP, 4 runs (100 atoms): 106 to 392 s each on 16 vCPUs (AMD EPYC, Intel Xeon).", "r²SCAN optical spectrum in VASP, 4 runs (100 atoms): 426 to 762 s each on 16 vCPUs (AMD EPYC).", "melt and quench on the learned potential PET-MAD-S 1.6, 2 runs (100 atoms): 3,110 to 4,288 s each on 4 vCPUs (AMD EPYC, Intel Xeon)."]}